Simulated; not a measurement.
{"formula": "ZrV4S8", "space_group": "P6_3/mmc", "property": "relaxed structure and formation energy", "method": {"name": "r²SCAN", "program": "dft", "known_error": "On compounds other than oxides and halides in our tests, it missed measured formation enthalpies by 0.06 eV per atom and volumes by 1.6% on average. Its competing phases and elements may have used any of our builds. Put on one zero, their energies agreed within 0.13 meV per atom in nine of ten, but about one magnetic run in fifty ended in another state."}, "notes": ["The hull is built from a list of measured and predicted phases of these elements, in the same method. Most of those were relaxed by a learned potential and then loosely by DFT, which in a few left the potential's cell as it was.", "In our tests the cohesive energies of 22 transition metals missed by 0.4 eV per atom on average, and a compound carries its elements' errors in proportion.", "A label such as V1 counts that element's sites, in the structure's order.", "The formation energy is relative to ω-Zr (lower in r²SCAN than its usual form), bcc V and orthorhombic S₈.", "Our list of phases has no other structure of this formula, so none was compared.", "A non-collinear magnetic order, of which none was calculated, may be lower.", "Its gap is called direct or indirect in the zone of the magnetic cell, which is twice as large as the crystal's primitive cell and folds its bands.", "r²SCAN can choose the wrong magnetic order, or give one to a crystal that really has none."], "caution": "Some of these results are doubtful; see the notes after them.", "values": {"formation_energy_eV_per_atom": -1.258, "energy_above_hull_meV_per_atom": 106, "cohesive_energy_eV_per_atom": 4.95, "band_gap_eV": 0.28, "gap_is_direct": false, "least_direct_gap_eV": 0.39, "density_g_per_cm3": 3.96, "volume_Å3_per_atom": 17.8, "magnetic_order": "antiferromagnetic", "kind_of_order_is_decided_in_this_method": true, "net_moment_μB_per_formula_unit": 0.0, "dimensions_of_bonding": 3, "is_polar": false, "nearest_neighbours_Å": {"V–S": 2.33, "Zr–S": 2.55}, "neighbours": {"Zr": "6 S at 2.55 Å and 2 V at 3.15 Å [ZrS₆ octahedron, angles 81 to 99°]", "V1": "6 S at 2.39 Å, 2 Zr at 3.15 Å and 6 V at 3.26 Å [VS₆ trigonal prism]", "V2": "6 S (2 at 2.33 and 4 at 2.41 Å) and 4 V (2 at 3.10 and 2 at 3.26 Å) [VS₆ trigonal prism]", "S1": "3 V at 2.33 Å", "S2": "3 V (1 at 2.39 and 2 at 2.41 Å) and 1 Zr at 2.55 Å"}, "lowest_mixture_of_other_formulas": [{"formula": "V3S4", "space_group": "C2/m", "share_of_atoms": 0.718, "formation_energy_eV_per_atom": -1.304, "structure_is_from": "the Materials Project"}, {"formula": "ZrS3", "space_group": "P2_1/m", "share_of_atoms": 0.205, "formation_energy_eV_per_atom": -1.418, "structure_is_from": "the Materials Project"}, {"formula": "ZrS2", "space_group": "P-3m1", "share_of_atoms": 0.077, "formation_energy_eV_per_atom": -1.793, "structure_is_from": "the Materials Project"}], "energy_above_that_mixture_meV_per_atom": 106}, "structure": {"cell": {"a": 6.509, "c": 12.609}, "sites": [["Zr", "2a", 0, 0, 0], ["V", "2b", 0, 0, 0.25], ["V", "6h", 0.4919, 0.9838, 0.25], ["S", "4f", "1/3", "2/3", 0.131], ["S", "12k", 0.1686, 0.3372, 0.6345]], "relaxed_in": "r²SCAN", "before_relaxation": {"source": "a guess, made by putting other elements into a known structure and scaling its cell", "space_group": "P6_3/mmc", "cell": {"a": 6.587, "c": 12.092}, "sites": [["Zr", "2a", 0, 0, 0], ["V", "2b", 0, 0, 0.25], ["V", "6h", 0.4944, 0.9888, 0.25], ["S", "4f", "1/3", "2/3", 0.1203], ["S", "12k", 0.1666, 0.3332, 0.6214]]}}, "notes_on_the_results": {"notes": ["DFT reaches this structure both by itself and after a learned potential has taken the relaxation's first steps. No distortion of lower symmetry was looked for, except any that an order of spins or orbitals brings, so the crystal may be unstable against one.", "Through its 6 S, Zr shares faces with 2 V, and corners with 12 V. Through its 6 S, V1 shares faces with 2 Zr, and edges with 6 V. Through its 6 S, V2 shares edges with 6 V, and corners with 4 Zr.", "In its magnetic order, a distortion shifts atoms by up to 0.01 Å, which is averaged out in the structure that is given.", "Calculated moments can open a gap as narrow as this crystal's in one that is really a metal, as r²SCAN's do in TaSe₂, though a real gap may also be wider."]}, "run_times": {"relaxation_and_ground_state": ["The learned potential PET-OMat, first guess at the structure, which DFT may not use (26 atoms): 12 s on 4 vCPUs (AMD EPYC).", "r²SCAN single point, 3 runs (26 atoms): from 16 s (144 k-points, light settings) to 35 s (32 k-points, spin-polarised) on 4 vCPUs (AMD EPYC), summing to 73 s.", "r²SCAN single point, 69 runs: from 12 s (26 atoms, 256 k-points) to 3.0 min (52 atoms, 128 k-points, spin-polarised) on 16 vCPUs (AMD EPYC), summing to 66 min.", "r²SCAN relaxation, 15 runs: from 11 s (26 atoms, 108 k-points, 6 steps) to 4.3 min (26 atoms, 108 k-points, spin-polarised, 11 steps) on 16 vCPUs (AMD EPYC), summing to 16 min.", "r²SCAN single point, 2 runs (26 atoms, 32 k-points, spin-polarised): 3.0 to 8.0 min each on 4 vCPUs (AMD EPYC).", "r²SCAN single point, 3 runs (spin-polarised): from 4.9 min (26 atoms, 32 k-points) to 14 min (52 atoms, 72 k-points, light settings) on 16 vCPUs (AMD EPYC), summing to 24 min.", "r²SCAN single point with band energies, 4 runs (52 atoms, 128 k-points, spin-polarised): from 2.7 min (bands at 9 k-points) to 3.6 min (bands at 6 k-points) on 16 vCPUs (AMD EPYC), summing to 13 min.", "Together these used 33 vCPU-hours."]}}